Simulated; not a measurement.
{"formula": "Zr2Te3", "space_group": "P2_1/m", "property": "band gap", "method": {"name": "HSE06, without phonons or spin–orbit coupling, but for the values that name the coupling", "program": "dft", "known_error": "In our tests HSE06 closed several narrow gaps, of up to 0.3 eV, and an optical one of 0.75 eV. A zero can also be false where the real crystal has a lower symmetry."}, "notes": ["The calculation keeps the crystal's symmetry, so it could miss a gap that needs orbitals or charges to order, or atoms to pair."], "values": {"band_gap_eV": 0.0, "band_gap_with_spin_orbit_eV": 0.0}, "structure": {"cell": {"a": 7.273, "b": 4.012, "c": 10.116, "beta": 104.3}, "sites": [["Zr", "2e", 0.1332, 0.25, 0.1555], ["Zr", "2e", 0.2843, 0.25, 0.4944], ["Te", "2e", 0.5282, 0.25, 0.3117], ["Te", "2e", 0.7413, 0.25, 0.0074], ["Te", "2e", 0.9814, 0.25, 0.6622]], "relaxed_in": "r²SCAN+rVV10", "starting_structure": "a calculated one from the Alexandria database"}, "ground_state": {"method": "r²SCAN+rVV10", "program": "dft", "energy_above_hull_meV_per_atom": 4, "band_gap_eV": 0.0, "band_gap_with_spin_orbit_eV": 0.0, "magnetic_order": "none"}, "notes_on_the_results": {"notes": ["The valence and conduction bands overlap, by at least 0.09 eV.", "When HSE06 is made self-consistent with spin–orbit coupling, any gap is still under 0.05 eV."]}, "run_times": {"this_property": ["HSE06 single point with band energies (10 atoms, 70 k-points, bands at 13 k-points): 6.6 min on 16 vCPUs (AMD EPYC).", "HSE06+SOC single point with band energies (10 atoms, 70 k-points, bands at 2 k-points): 42 min on 32 vCPUs (AMD EPYC).", "Together these used 24 vCPU-hours."]}}